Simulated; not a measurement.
{"formula": "In2ZrSe3", "space_group": "P2_1/m", "property": "refractive index and optical absorption", "method": {"name": "r²SCAN+rVV10 by independent particles, moved to HSE06's gap, without excitons, local fields, phonons or spin–orbit coupling", "program": "dft", "known_error": "In our tests on 54 crystals with direct gaps over 1.2 eV, it missed the refractive index measured below the gap by 3% on average, while Abbe numbers were about a quarter too high, and absorption near the edge was often only half the measured."}, "notes": ["Local fields would lower the index and the absorption most for light polarised perpendicular to its layers. In our tests on four layered semiconductors, that index less the one within the layers was 0.2 to 0.6 too high, so a large birefringence may be half the real one, and a small one many times too small or of the wrong sign.", "Coordinates of k are in the reciprocal axes of the conventional cell."], "caution": "The crystal's structure or ground state is in some doubt; see the notes after the results.", "structure": {"cell": {"a": 9.167, "b": 3.855, "c": 9.342, "beta": 99.78}, "sites": [["In", "2e", -0.0014, 0.25, 0.1819], ["In", "2e", 0.7485, 0.25, 0.5551], ["Zr", "2e", 0.4033, 0.25, 0.8272], ["Se", "2e", 0.1455, 0.25, 0.6555], ["Se", "2e", 0.4944, 0.25, 0.3283], ["Se", "2e", 0.6834, 0.25, -0.0011]], "relaxed_in": "r²SCAN+rVV10", "starting_structure": "a calculated one, made by putting other elements into a structure from the Materials Project or the Crystallography Open Database and relaxing it with the learned potential PET-OMat"}, "values": {"refractive_index_at_long_wavelengths": 3.76, "electronic_permittivity": 14.2, "refractive_index_at_589_nm": 4.2, "refractive_index_at_589_nm_by_polarisation": {"at 38° from c": 4.13, "along b": 4.51, "at 28° from a": 4.2}, "birefringence_at_long_wavelengths": 0.189, "birefringence_at_589_nm": 0.382, "abbe_number": null, "onset_of_direct_absorption_at_1_per_μm_eV": 0.52, "onset_above_band_gap_eV": 0.15, "onset_of_direct_absorption_at_10_per_μm_eV": 1.7, "direct_absorption_at_589_nm_per_μm": 46, "efficiency_of_an_ideal_solar_cell_0.5_μm_thick_by_direct_absorption_percent": 7.3}, "ground_state": {"method": "r²SCAN+rVV10", "program": "dft", "energy_above_hull_meV_per_atom": 39, "magnetic_order": "none"}, "notes_on_the_results": {"notes": ["Every transition is moved up by 0.20 eV, which makes the least direct gap 0.47 eV, as in HSE06. The band gap in HSE06 is 0.37 eV, and without phonons nothing is absorbed between the two.", "The transition across r²SCAN+rVV10's least direct gap, at a point near k = (0.34, 0, −0.53), is weak: its Kane energy 2|p|²/m is 0.20 eV, as a mean over polarisations. The first transition at that point whose mean Kane energy is 1 eV or more lies 1.09 eV higher.", "Some polarisation reaches 1 per μm at 0.47 eV, and at 0.69 eV all of them do, a spread of 0.22 eV. The first polarisation lies at 23° from a and the last at 49° from a, 72° apart.", "Up to 7 eV, the mean ε₂, smoothed by 0.1 eV, has peaks of 1.9 at 0.7 eV and 18 at 2.1 eV.", "Light of 589 nm lies above the direct gap, so the index there is the real part of a complex one, which we haven't tested and which can change fast with the wavelength. The mean index doesn't rise from 656 nm to 486, where it is 5.14 and 3.52, so it has no Abbe number.", "Sunlight (AM1.5G) offers 67.3 mA/cm² above the band gap of 0.37 eV, of which a film 500 nm thick on a mirror, with no reflection at its front, absorbs 60.5 by direct transitions. With only the radiative loss of a perfect absorber with that gap, a film's efficiency would be 7.3%.", "The onsets share the error of HSE06's gap. In our tests on 27 semiconductors to which it gave under 1 eV, HSE06 missed the measured gap by 0.2 eV on average.", "The remaining notes are on the crystal's structure and ground state.", "The crystal's relaxation moved far from the starting structure.", "In r²SCAN+rVV10, a gap as narrow as this crystal's is often half the real one, or less."]}, "run_times": {"this_property": ["HSE06 single point with band energies, 3 runs (12 atoms, 48 k-points): from 37 s (bands at 10 k-points) to 47 s (bands at 11 k-points) on 16 vCPUs (AMD EPYC), summing to 2.1 min.", "r²SCAN+rVV10 single point with independent-particle optics (12 atoms, 100 k-points, 50-point k-mesh for the optics, 155 bands, k·p interpolation between the k-points): 34 s on 16 vCPUs (AMD EPYC).", "r²SCAN+rVV10 single point with independent-particle optics (12 atoms, 100 k-points, 1 k-point for the optics, 26 empty bands): 19 s on 16 vCPUs (AMD EPYC).", "Together these used 47 vCPU-minutes."]}}